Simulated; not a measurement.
{"property": "core-level binding energies and their shifts (XPS)", "molecule": "H2O2", "molecule_name": "hydrogen peroxide", "structure_from": "One conformer of a single free molecule, which r²SCAN+rVV10 in our DFT code relaxed from the learned potential OrbMol's. Some such vapours are largely dimers, and some of these compounds may never have been made.", "series": ["Core levels of oxidants, as free molecules, changing the oxidant"], "definition": "A binding energy is the energy that takes one electron out of that atom's core shell, with the other electrons relaxed and the nuclei held, as in the main line of an X-ray photoelectron spectrum (XPS). It counts from the vacuum level. A shift is this line less the other, so that a positive one is a higher binding energy. Its initial-state part is the change in the depth of the shell's Kohn–Sham level without a hole, and its final-state part is the rest, which is negative where the hole is better screened. Satellites, multiplets and vibrations are left out.", "method": "Plane-wave PAW DFT in VASP 6.6.1, in r²SCAN, HSE06, RPBE and PBEsol, all on that one structure, with a cutoff of 450 eV, real-space projectors, Gaussian smearing of 0.05 eV and a cube 13 Å wide, with the Coulomb kernel cut off. The PAW files are O and H. Each energy is the difference of two self-consistent total energies, with and without the hole (ΔSCF). The hole is spherical and has no spin, and the rest of the core is frozen. The runs have no spin. The electron leaves the molecule. With a hole the bands' fillings are held, with few or no empty bands, so VASP's warnings of too few bands and of their order are expected. The energy is minimised until a step gains under 3 meV, or for at most 40 steps (twice, if those still gain over 30), in PBEsol from the ground state's orbitals, and then in each other functional from the last one's. That aims at the state which grows out of the ground state, though where the hole pulls an empty level down, electrons can drift into it. Charges are Bader's, from critic2, and count the hole's own. They're only a rough guide to a shift, since a hole makes its atom's basin swell, and the border between two atoms of one element moves easily.", "scale": "The calculation gives only differences, so each functional is made to match one measured line of each element, which no shift depends on: O 1s at 539.9 eV in H2O gas (as given by Ozaki et al., 2016).", "known_errors": "Our lab check was on free molecules. r²SCAN missed 90 measured shifts between two gases or two atoms of one by 0.14 eV on average, or 7% of their mean size (HSE06 by 0.16 eV, RPBE by 0.21 eV and PBEsol by 0.17 eV), and by 0.8 at most, and had the right sign in 86 of the 86 of 0.2 eV or more. That met our own marks. On the molecules by which we chose the PAW files, r²SCAN's shifts differed on average from those of all-electron PySCF, whose whole core relaxes, by 0.03 eV for O (2%; 8 molecules; 0.05 eV in the final-state part alone). A line also depends on its structure: bonds 0.02 Å shorter moved one molecule's Hf 4f by 0.22 eV.", "second_code": "PySCF repeated the shifts on the same structures, also with a spherical hole that has no spin, but always in the line's own shell, and with the whole core relaxed. Its r²SCAN has all electrons, scalar relativity (X2C), and Dyall's triple-zeta basis, with its core functions on the hole's atom. That missed 84 of our check's measured shifts by 0.14 eV on average, or 7%, where VASP's r²SCAN missed them by 0.13. Its CCSD(T) correlates the valence of a Hartree–Fock state, in which our own script holds the hole as a fixed potential. It has no relativity, and def2-TZVP, which is uncontracted on the hole's atom. That missed 59 of our check's measured shifts by 0.07 eV on average, or 3%, where VASP's r²SCAN missed them by 0.10.", "lines": [{"line": "O 1s", "atom": "O1", "which_is": "O bonded to H and O", "atoms_like_it_with_itself": 2, "bond_lengths_ang": {"H": [0.97], "O": [1.45]}, "binding_energy_eV": {"r²SCAN": 540.88, "HSE06": 540.89, "RPBE": 540.85, "PBEsol": 540.97}, "shifts": [{"from": "free H2O's O bonded to 2 H", "eV": {"r²SCAN": 0.98, "HSE06": 0.99, "RPBE": 0.95, "PBEsol": 1.07}, "initial-state_part_in_r²SCAN_eV": 1.63, "final-state_part_in_r²SCAN_eV": -0.65}], "that_shift_in_PySCF": {"eV": {"r²SCAN": 0.96, "CCSD(T)": 1.02}}, "in_r²SCAN": {"bader_charge_without_and_with_the_hole_e": [-0.67, -0.34]}}], "agreement_of_the_functionals": {"shifts_whose_sign_they_agree_on": 1, "shifts_whose_sign_they_disagree_on": 0, "their_mean_span": "0.12 eV, or 13% of the shifts' mean size"}, "structure": {"about": "In Å. The atoms with lines are numbered.", "atoms": ["O1 0.00 0.00 0.00", "O 1.15 -0.53 0.71", "H 1.81 -0.51 0.01", "H -0.10 0.85 0.44"]}, "run_times": ["a molecule's ground state and core hole in PySCF, in r²SCAN (4 atoms): 11 s on 16 vCPUs (AMD EPYC).", "a molecule's ground state and core hole in PySCF, in CCSD(T) (4 atoms): 8 s on 16 vCPUs (AMD EPYC)."]}